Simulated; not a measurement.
{"formula": "PaFe4P12", "space_group": "Im-3", "property": "Bader charges", "method": {"name": "r²SCAN, with Bader's analysis of the density", "program": "our DFT code", "known_error": "In our tests on over 100 crystals, our DFT code's and VASP's mean charges of an element differed by 0.01 e in the median, and by about 0.3 e at most, in perchlorates, where our DFT code's match a calculation with all the electrons."}, "notes": ["A Bader charge is not an oxidation state: in a salt it's usually smaller, and in an alloy it also counts how the atoms share the space.", "Our own script averages the atoms' charges, and gives any maximum of the density on a bond between two like atoms of a non-metal or metalloid to those atoms.", "The values leave out spin–orbit coupling.", "The remaining notes are on the crystal's structure and ground state.", "Few compounds of Pa have been made, so a missing competing phase is likelier than usual.", "A partly filled 5f shell has several states in r²SCAN, and a calculation can end in one that is up to 0.1 eV per atom above the lowest, with another gap and another ranking of the magnetic orders.", "The ground state's two gaps alone don't show whether spin–orbit coupling has inverted the bands.", "r²SCAN can choose the wrong magnetic order, or give one to a crystal that really has none."], "caution": "The crystal's structure or ground state is in some doubt; see the notes after the results.", "values": {"mean_charges_e": {"Pa": 1.88, "Fe": 0.26, "P": -0.24}, "mean_basin_volumes_Å3": {"Pa": 18.2, "Fe": 9.8, "P": 14.6}}, "structure": {"cell": {"a": 7.755}, "sites": [["Pa", "2a", 0, 0, 0], ["Fe", "8c", 0.25, 0.25, 0.25], ["P", "24g", 0, 0.1511, 0.3501]], "relaxed_in": "r²SCAN", "starting_structure": "a calculated one from the Alexandria database"}, "ground_state": {"method": "r²SCAN", "program": "our DFT code", "energy_above_hull_meV_per_atom": 0, "magnetic_order": "ferromagnetic", "kind_of_order_is_decided_in_this_method": false}, "notes_on_the_results": {"notes": ["The remaining notes are on the crystal's structure and ground state.", "The ground state's moments on protactinium are the spins alone, without the orbital moments that spin–orbit coupling brings. The real moments on protactinium, and their order, may be quite different, or they may vanish.", "A distortion to a lower symmetry shifts atoms by up to 0.01 Å, which is averaged out in the structure that is given.", "In r²SCAN, a gap as narrow as this crystal's is often half the real one, or less."]}, "run_times": {"this_property": ["Our DFT code, r²SCAN single point with Bader charges (34 atoms, 96 k-points, spin-polarised): 2.0 min on 16 vCPUs (Intel Xeon)."]}}